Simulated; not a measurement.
{"series": "Defects on Al's site in AlAs, at a charge of +1, as scatterers of heat", "what_changes": "the guest", "about": "These values are gathered from the members' own records, and the series may have further members that aren't given here. A pair of members is compared in the methods that have both. The methods disagree on it if two put it in opposite orders, each by more than any stated margin, and it's otherwise too close to tell if one is within that margin. Signs are counted likewise. A percentage is null where the mean size is within the margin. Agreement between methods doesn't show that they're right.", "quantities": [{"quantity": "the thermal resistivity that 1e20 defects per cm³ add at 300 K, in m K/kW", "methods_and_checks": ["Each value is from VASP's force constants in that method, our T-matrix for one defect, and phono3py's Boltzmann equation, with our own sum over the three lowest branches. HSE06 and PBEsol take part of their force constants from r²SCAN, so the three aren't independent. Scattering by free carriers is left out, and for dopants that give them the measured added resistivity is typically four times r²SCAN's. For other impurities r²SCAN's is typically off by a factor of 1.6, either way. Both missed our pass mark of 1.5. Defects nearly always lower the conductivity, so the tally of signs says little here."], "members": [{"member": "C", "r²SCAN": 10.1, "HSE06": 10.6, "PBEsol": 11.1}, {"member": "Si", "r²SCAN": 3.29, "HSE06": 3.38, "PBEsol": 3.26}, {"member": "Ti", "r²SCAN": 12.3, "HSE06": 12.7, "PBEsol": 15.3}, {"member": "Ge", "r²SCAN": 6.8, "HSE06": 6.25, "PBEsol": 6.25}, {"member": "Zr", "r²SCAN": 20.7, "HSE06": 20.9, "PBEsol": 24.1}, {"member": "Mo", "r²SCAN": 14.5, "HSE06": 14.7, "PBEsol": 15.8}, {"member": "Ru", "r²SCAN": 12.3, "HSE06": 11.8, "PBEsol": 12.3}, {"member": "Sn", "r²SCAN": 15.6, "HSE06": 15.4, "PBEsol": 16.3}, {"member": "Hf", "r²SCAN": 26.0, "HSE06": 26.4, "PBEsol": 29.7}, {"member": "W", "r²SCAN": 23.2, "HSE06": 23.6, "PBEsol": 26.5}], "agreement": {"all methods": {"on_each_member's_sign": {"agree": 10, "disagree": 0}, "on_each_pair's_order": {"agree": 44, "disagree": 0, "too_close_to_tell": 1}}, "HSE06 against r²SCAN": {"on_each_member's_sign": {"agree": 10, "disagree": 0}, "on_each_pair's_order": {"agree": 44, "disagree": 0, "too_close_to_tell": 1}, "mean_difference": 0.094, "mean_absolute_difference_as_percent_of_the_mean_size": 2.4, "mean_absolute_difference_in_changes_between_members_as_percent_of_their_mean_size": 5.1}, "PBEsol against r²SCAN": {"on_each_member's_sign": {"agree": 10, "disagree": 0}, "on_each_pair's_order": {"agree": 44, "disagree": 0, "too_close_to_tell": 1}, "mean_difference": 1.58, "mean_absolute_difference_as_percent_of_the_mean_size": 11.7, "mean_absolute_difference_in_changes_between_members_as_percent_of_their_mean_size": 22.4}}}, {"quantity": "the fall in the conductivity, as a mean over directions, at 300 K with 1e20 defects per cm³, in per cent", "methods_and_checks": ["Each value is from VASP's force constants in that method, our T-matrix for one defect, and phono3py's Boltzmann equation, with our own sum over the three lowest branches. HSE06 and PBEsol take part of their force constants from r²SCAN, so the three aren't independent. Scattering by free carriers is left out, and for dopants that give them the measured added resistivity is typically four times r²SCAN's. For other impurities r²SCAN's is typically off by a factor of 1.6, either way. Both missed our pass mark of 1.5. Defects nearly always lower the conductivity, so the tally of signs says little here."], "members": [{"member": "C", "r²SCAN": 50.3, "HSE06": 51.3, "PBEsol": 44.1}, {"member": "Si", "r²SCAN": 24.7, "HSE06": 25.2, "PBEsol": 18.7}, {"member": "Ti", "r²SCAN": 55.1, "HSE06": 55.9, "PBEsol": 52.0}, {"member": "Ge", "r²SCAN": 40.5, "HSE06": 38.3, "PBEsol": 30.6}, {"member": "Zr", "r²SCAN": 67.4, "HSE06": 67.6, "PBEsol": 63.0}, {"member": "Mo", "r²SCAN": 59.2, "HSE06": 59.4, "PBEsol": 52.7}, {"member": "Ru", "r²SCAN": 55.1, "HSE06": 54.1, "PBEsol": 46.4}, {"member": "Sn", "r²SCAN": 61.0, "HSE06": 60.5, "PBEsol": 53.5}, {"member": "Hf", "r²SCAN": 72.2, "HSE06": 72.4, "PBEsol": 67.7}, {"member": "W", "r²SCAN": 69.9, "HSE06": 70.1, "PBEsol": 65.2}], "agreement": {"margin": 1.0, "all methods": {"on_each_member's_sign": {"agree": 10, "disagree": 0}, "on_each_pair's_order": {"agree": 42, "disagree": 0, "too_close_to_tell": 3}}, "HSE06 against r²SCAN": {"on_each_member's_sign": {"agree": 10, "disagree": 0}, "on_each_pair's_order": {"agree": 44, "disagree": 0, "too_close_to_tell": 1}, "mean_difference": -0.06, "mean_absolute_difference_as_percent_of_the_mean_size": 1.2, "mean_absolute_difference_in_changes_between_members_as_percent_of_their_mean_size": 6.3}, "PBEsol against r²SCAN": {"on_each_member's_sign": {"agree": 10, "disagree": 0}, "on_each_pair's_order": {"agree": 42, "disagree": 0, "too_close_to_tell": 3}, "mean_difference": -6.15, "mean_absolute_difference_as_percent_of_the_mean_size": 11.1, "mean_absolute_difference_in_changes_between_members_as_percent_of_their_mean_size": 15.1}}}, {"quantity": "the guest's mean stiffness against being moved alone, as a change in per cent from that of the atom that it replaces", "methods_and_checks": ["Each value is from VASP's force constants in that method, our T-matrix for one defect, and phono3py's Boltzmann equation, with our own sum over the three lowest branches. HSE06 and PBEsol take part of their force constants from r²SCAN, so the three aren't independent. Scattering by free carriers is left out, and for dopants that give them the measured added resistivity is typically four times r²SCAN's. For other impurities r²SCAN's is typically off by a factor of 1.6, either way. Both missed our pass mark of 1.5."], "members": [{"member": "C", "r²SCAN": 8.0, "HSE06": 23.0, "PBEsol": 16.0}, {"member": "Si", "r²SCAN": 22.0, "HSE06": 26.0, "PBEsol": 22.0}, {"member": "Ti", "r²SCAN": 24.0, "HSE06": 22.0, "PBEsol": 25.0}, {"member": "Ge", "r²SCAN": 14.0, "HSE06": 18.0, "PBEsol": 14.0}, {"member": "Zr", "r²SCAN": 30.0, "HSE06": 29.0, "PBEsol": 31.0}, {"member": "Mo", "r²SCAN": 42.0, "HSE06": 39.0, "PBEsol": 52.0}, {"member": "Ru", "r²SCAN": 60.0, "HSE06": 61.0, "PBEsol": 70.0}, {"member": "Sn", "r²SCAN": 12.0, "HSE06": 15.0, "PBEsol": 11.0}, {"member": "Hf", "r²SCAN": 41.0, "HSE06": 39.0, "PBEsol": 41.0}, {"member": "W", "r²SCAN": 64.0, "HSE06": 63.0, "PBEsol": 75.0}], "agreement": {"margin": 2.0, "all methods": {"on_each_member's_sign": {"agree": 10, "disagree": 0}, "on_each_pair's_order": {"agree": 38, "disagree": 3, "too_close_to_tell": 4}}, "HSE06 against r²SCAN": {"on_each_member's_sign": {"agree": 10, "disagree": 0}, "on_each_pair's_order": {"agree": 38, "disagree": 2, "too_close_to_tell": 5}, "mean_difference": 1.8, "mean_absolute_difference_as_percent_of_the_mean_size": 11.4, "mean_absolute_difference_in_changes_between_members_as_percent_of_their_mean_size": 23.8}, "PBEsol against r²SCAN": {"on_each_member's_sign": {"agree": 10, "disagree": 0}, "on_each_pair's_order": {"agree": 40, "disagree": 1, "too_close_to_tell": 4}, "mean_difference": 4.0, "mean_absolute_difference_as_percent_of_the_mean_size": 13.2, "mean_absolute_difference_in_changes_between_members_as_percent_of_their_mean_size": 24.2}}}]}